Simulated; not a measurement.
{"formula": "Na3AuTe2", "space_group": "R-3c", "property": "effective masses", "method": {"name": "r²SCAN+rVV10 without spin–orbit coupling or phonons, as the bare bands' conductivity masses, averaged over each edge's carriers at 300 K", "program": "The DFT code and BoltzTraP2 26.3.1", "known_error": "In our tests against HSE06 with spin–orbit coupling, r²SCAN's mean masses were 8% off for the electrons of 12 semiconductors and 13% off for the holes of nine, which were mostly too light."}, "notes": ["A carrier's mass is the harmonic mean over directions.", "The distance to the next band is the least at one k-point, among the states within 0.1 eV of the edge.", "Spin–orbit coupling on its heavy atoms can change the masses markedly.", "Coordinates of k are in the reciprocal axes of the conventional cell.", "The remaining notes are on the crystal's structure and ground state.", "The gap in r²SCAN+rVV10 is typically 20 to 30% too narrow, by our tests.", "With spin–orbit coupling a gap in r²SCAN+rVV10 is usually too narrow, so it needn't be nearer the real one than the gap without."], "structure": {"cell": {"a": 8.323, "c": 18.252}, "sites": [["Na", "18e", 0.3, 0, 0.25], ["Au", "6b", 0, 0, 0], ["Te", "12c", 0, 0, 0.1421]], "relaxed_in": "r²SCAN+rVV10", "starting_structure": "a calculated one from the Open Quantum Materials Database"}, "values": {"electron_mass_mₑ": 0.31, "electron_masses_by_direction_mₑ": {"in the ab plane": 1.3, "along c": 0.12}, "electron_density_of_states_mass_mₑ": 0.86, "effective_density_of_conduction_states_at_300_K_per_cm3": 2e+19, "conduction_bottom_at": "near k = (0.06, 0.02, 0)", "distance_to_the_next_conduction_band_eV": 0.19, "hole_mass_mₑ": 0.94, "hole_masses_by_direction_mₑ": {"in the ab plane": 1.2, "along c": 0.68}, "hole_density_of_states_mass_mₑ": 2.3, "effective_density_of_valence_states_at_300_K_per_cm3": 8.8e+19, "valence_top_at": "zone-boundary point k = (0, 0.5, 1)", "distance_to_the_next_valence_band_eV": 0.12}, "ground_state": {"method": "r²SCAN+rVV10", "program": "dft", "energy_above_hull_meV_per_atom": 0, "magnetic_order": "none"}, "run_times": {"this_property": ["r²SCAN+rVV10 single point with band energies, 2 runs (12 atoms, 3×3×3 k-mesh): 7 s (bands at 1 k-point) and 21 s (bands at 26 k-points) on 4 vCPUs (Intel Xeon).", "r²SCAN+rVV10 single point with band energies, 5 runs (12 atoms, 3×3×3 k-mesh): from 9 s (bands at 170 k-points) to 23 s (bands at 320 k-points) on 16 vCPUs, summing to 80 s.", "BoltzTraP2, band interpolation and Boltzmann transport (12 atoms, 7 bands, 665 irreducible k-points): 22 s on 4 vCPUs (AMD EPYC).", "Together these used 25 vCPU-minutes."]}}